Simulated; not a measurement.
{"formula": "Nb13V3", "space_group": "Amm2", "property": "relaxed structure and formation energy", "method": {"name": "r²SCAN", "program": "dft", "known_error": "On magnetic metals in our tests, it missed measured formation enthalpies by 0.08 eV per atom and volumes by 2% on average. Its competing phases and elements may have used any of our builds. Put on one zero, their energies agreed within 0.13 meV per atom in nine of ten, but about one magnetic run in fifty ended in another state."}, "notes": ["A learned potential took the relaxation's first steps, and DFT finished it. No distortion of lower symmetry was looked for, except any that an order of spins or orbitals brings, so the crystal may be unstable against one.", "The hull is built from a list of measured and predicted phases of these elements, in the same method. Most of those were relaxed by a learned potential and then loosely by DFT, which in a few left the potential's cell as it was.", "In our tests the cohesive energies of 22 transition metals missed by 0.4 eV per atom on average, and a compound carries its elements' errors in proportion.", "The states at the Fermi level are averaged over about 0.1 eV.", "A label such as Nb1 counts that element's sites, in the structure's order.", "The formation energy is relative to bcc Nb and bcc V.", "Our list of phases has no other structure of this formula, so none was compared.", "r²SCAN can give a metal moments that are too large, or that the real one lacks, and can choose the wrong order."], "structure": {"cell": {"a": 6.539, "b": 9.248, "c": 9.209}, "sites": [["Nb", "2a", 0, 0, 0], ["Nb", "2a", 0, 0, 0.4899], ["Nb", "2b", 0.5, 0, -0.0038], ["Nb", "4c", 0.2518, 0, 0.7429], ["Nb", "4d", 0, 0.2476, 0.2449], ["Nb", "4e", 0.5, 0.2469, 0.2447], ["Nb", "8f", 0.2519, 0.2486, 0.4949], ["V", "2b", 0.5, 0, 0.4947], ["V", "4c", 0.2508, 0, 0.2462]], "relaxed_in": "r²SCAN", "before_relaxation": {"source": "a calculated one from the Alexandria database", "space_group": "Amm2", "cell": {"a": 6.537, "b": 9.203, "c": 9.275}, "sites": [["Nb", "2a", 0, 0, 0], ["Nb", "2a", 0, 0, 0.49], ["Nb", "2b", 0.5, 0, 0.0002], ["Nb", "4c", 0.2525, 0, 0.7429], ["Nb", "4d", 0, 0.2444, 0.2449], ["Nb", "4e", 0.5, 0.2436, 0.246], ["Nb", "8f", 0.2526, 0.2469, 0.4948], ["V", "2b", 0.5, 0, 0.4892], ["V", "4c", 0.254, 0, 0.2479]]}}, "values": {"formation_energy_eV_per_atom": 0.017, "energy_above_hull_meV_per_atom": 35, "cohesive_energy_eV_per_atom": 6.08, "band_gap_eV": 0.0, "states_at_fermi_level_per_eV_per_atom": 1.02, "unenhanced_sommerfeld_coefficient_mJ_per_K2_per_mol_of_atoms": 2.4, "density_g_per_cm3": 8.11, "volume_Å3_per_atom": 17.4, "magnetic_order": "antiferromagnetic", "kind_of_order_is_decided_in_this_method": true, "net_moment_μB_per_formula_unit": 0.0, "dimensions_of_bonding": 3, "is_polar": true, "nearest_neighbours_Å": {"Nb–V": 2.78}, "neighbours": {"Nb1": "2 V at 2.80 Å and 12 Nb at 2.85 to 3.31 Å", "Nb2 and Nb6": "4 V (2 at 2.78 to 2.81 and 2 at 3.24 to 3.28 Å) and 10 Nb (6 at 2.82 to 2.85 and 4 at 3.21 to 3.31 Å)", "Nb3 and Nb5": "2 V at 2.82 Å and 12 Nb (6 at 2.83 to 2.86 and 6 at 3.21 to 3.31 Å)", "Nb4": "1 V at 2.80 Å and 13 Nb (7 at 2.84 to 2.88 and 6 at 3.24 to 3.29 Å)", "Nb7": "3 V (1 at 2.81, 1 at 3.24 and 1 at 3.28 Å) and 11 Nb (7 at 2.82 to 2.85 and 4 at 3.24 to 3.29 Å)", "V1": "12 Nb (6 at 2.80 to 2.81 and 6 at 3.24 to 3.28 Å) and 2 V at 2.81 Å", "V2": "11 Nb (7 at 2.78 to 2.82 and 4 at 3.24 to 3.28 Å) and 3 V (1 at 2.81, 1 at 3.26 and 1 at 3.28 Å)"}, "lowest_mixture_of_other_formulas": [{"formula": "Nb", "share_of_atoms": 0.719}, {"formula": "NbV2", "space_group": "P6_3/mmc", "share_of_atoms": 0.281, "formation_energy_eV_per_atom": -0.063, "structure_is_by_analogy": true}], "energy_above_that_mixture_meV_per_atom": 35}, "notes_on_the_results": {"notes": ["The relaxed crystal is itself among the listed phases, one from Alexandria."]}, "run_times": {"relaxation_and_ground_state": ["The learned potential PET-OMat, first guess at the structure, which DFT may not use (16 atoms): 10 s on 4 vCPUs (AMD EPYC).", "r²SCAN single point, 2 runs (16 atoms): 41 s (32 k-points, spin-polarised) and 47 s (128 k-points, light settings) on 4 vCPUs (Intel Xeon).", "r²SCAN single point, 15 runs (spin-polarised): from 13 s (16 atoms, 128 k-points, light settings) to 2.1 min (16 atoms, 320 k-points) on 16 vCPUs, summing to 13 min.", "r²SCAN relaxation, 2 runs (spin-polarised): 52 s (32 atoms, 72 k-points, 5 steps) and 87 s (16 atoms, 144 k-points, 7 steps) on 16 vCPUs.", "r²SCAN single point with band energies (32 atoms, 192 k-points, bands at 92 k-points, spin-polarised): 2.1 min on 16 vCPUs (AMD EPYC).", "Together these used 4.8 vCPU-hours."]}}